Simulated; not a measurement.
{"film": "Cu", "face": "Cu(111)", "precursor": "[Cu(iPr-amd)]2", "co_reactants": ["O2", "H2"], "abbreviations": {"HiPr-amd": "N,N'-diisopropylacetamidine, C8H18N2", "iPr-amd": "N,N'-diisopropylacetamidinate, C8H17N2"}, "about": "A calculated cycle of thermal atomic layer deposition (ALD), in growth on one face of the film itself, so it says nothing of nucleation on another material. Its values are calculated, and use a measurement only where they say so. The precursor and the process may never have been tried, and volatility wasn't calculated. * marks an adsorbed species, (g) a gas and (s) a solid. Formulas show which atoms are joined, and no multiple bonds.", "caveat": "In rev-vdW-DF2's tests of this slab with Cl, CO and an adatom, a finer k-mesh than the energies' moved an energy of adsorption by up to 0.02 eV (1.4%), a wider cell (where the site was the same) by 0.03 eV (2.2%), and more held layers by 0.04 eV (3.0%), where the percentages are of those energies' mean size.", "series": ["Thermal ALD on Cu(111) with O2 and then H2, in which the metal's precursor changes", "Thermal ALD on Cu(111) from [Cu(iPr-amd)]2, in which the co-reactant changes", "Thermal ALD from [Cu(iPr-amd)]2 and O2 and then H2, in which the film or its face changes"], "conditions": "[Cu(iPr-amd)]2 at 10 Pa for 2 s, then O2 at 100 Pa for 10 s, then H2 at 100 Pa for 10 s, each followed by 5 s in vacuum. Single Cu(iPr-amd) units are in equilibrium with larger molecules, which are taken to land as such units with no barrier.", "method": {"slab": "The slab was cut from the crystal at rev-vdW-DF2's lattice (a = 3.608 Å), and is 6.2 Å thick, with its lowest 50% of atoms held.", "dft": "Plane-wave PAW DFT in our DFT code. Each adsorbed fragment and each step was calculated alone on a slab about 11 to 14 Å wide. Learned potentials proposed poses and paths, and rev-vdW-DF2 gave the structures and the adsorbates' harmonic vibrations. r²SCAN+rVV10, optB88-vdW and RPBE are single points on those. optB88-vdW is close kin to rev-vdW-DF2, so their agreement shows little. RPBE has no dispersion, and can leave a molecule unbound on those structures, which acts as a false barrier to its landing, so its kinetics means little for bulky precursors.", "network": "The steps were listed by rule: the loss of each ligand, the scissions of small fragments, chosen transfers of H and of ligands, and the ways to volatile products. A step outside that list may be faster. A metal complex or silane that any of our cycles doses is taken only in the pose in which it lands, even where a step makes it on the face. Some have a form that is lower by 0.2 to about 2 eV, so such a step can be far too slow. A larger ligand breaks down only by the one or two routes that a rough search with the learned potential PET-MAD found easiest, and takes H in one order. That choice matters: for one Ru precursor, adding other cycles' carbon fragments cut the growth 7 to 600 times, and the precursor's own deposition thousands of times.", "rates": "Harmonic transition-state theory, on the adsorbates' own modes less a saddle's lowest, with those under 50 cm⁻¹ raised to that, and ideal gases with their full entropy. There's no tunnelling, and equivalent paths count once. Diffusion and a molecule's landing in its adsorbed state are assumed to have no barrier. An atom joins or leaves a solid, with no barrier, as a bare adatom. On a flat face a lone one usually lies well above the solid, so the last ligand may leave more easily at a real step or island. A metal atom can also do so with one of the face's O, as at a kink, and in a further run with one halogen. Either can give etching, which may or may not be real. Where DFT's layers of a compound film's own elements, or of Al or Zn, gather into islands, atoms also pass straight between those and the solids, which can speed etching as well as growth, though a step's values are a lone adatom's. Other atoms first have to leave theirs.", "simulation": "Our own mean-field rate equations, with 15 sites a nm² and nothing fitted to measurements, ran from the clean face for up to 100 cycles. Residues can go on building up for thousands, so even a growth that isn't marked as still changing may later fall, or stop. By-products never return, one with a metal, Si or B but no C or H leaves no faster than its vapour pressure in that functional allows (where it isn't also a reactant, and the calculated solids and 100 Pa of O2 can make it up; RPBE's is often many powers of ten above the others', and can give false etching), and the face keeps its structure. In a cycle, residues stay on top and block the face, and a solid that their chemical potentials favour is only noted. The precursor was also run by itself, on the steps that all its cycles on this face share, and once more with its metal's carbides, nitrides, oxides and phosphides free to grow and one atomic layer of the film within reach. Any carbon of its own can also become graphite, with no barrier, in a third such run, and in no other. In those three its own O, and its N except on a nitride, are crowded as its other fragments are. No other solid has a surface of its own, so the model can miss the growth of an oxide that ends a real window. The cycles ended sooner only where they repeated exactly, or were very slow to integrate. Any others are marked as still changing if their deposit varied by over 5% plus 0.005 atoms a nm² in the last 30, unless they swing. A swing's mean can depend on the time steps. Bare foreign adatoms that are under 1e-20 a site name no solid, unless the face also holds islands of them, or bare carbon chains.", "crowding": "A fragment's binding weakens as in DFT's layers of it, or of one with the same two or more atoms other than H, and steeply beyond the densest, which a small cell can make too sharp for a large ligand. Any other, and NH3, is raised by the layer's spreading pressure times its van der Waals footprint, and if it's volatile by at most its binding. Any attraction in DFT's layers is left out, unless single atoms gather into islands. A gas with a calculated vapour pressure counts as volatile above 1e-4 Pa, a sharp switch that can itself start or stop the growth. Only this cycle's own layers lend their curves, so another cycle on this face may crowd the same fragment differently. A molecule that may lie on top of the layer takes almost no room, so one that evaporates slowly can pile up past a layer. A metal complex's saddle is raised as its reactants are, and any other by the mean of its two sides. There are no hydrogen bonds between unlike species, so NH3 and H2O are hindered too much. In 5678 of our rev-vdW-DF2 calculations of a fragment or a saddle in a layer of another, made after this rule was chosen, the mean rise was 0.52 eV, and 0.80 eV by this rule, whose mean error was 0.50 eV (77% of the rises' mean size). 40% of those layers were of O, CO, Cl or F, and 75% on pure metals. A full layer can jam, since a step's products need their whole size in it, which can give a false lack of growth. Growth can be very sensitive to those sizes: making one residue 7% smaller cut one cycle's a hundredfold, and giving fragments that differ only in H their own sizes, in place of one, moved some onsets by over 200 K, in several functionals alike. The model also assumes that H crowds only H, that bare metal atoms crowd only each other, that a co-reactant's own O, N, halogen, Si, B, Al or Zn species crowd only each other (but for O beside a halide or oxide precursor), and that all the rest crowd each other. In DFT's layers those groups do crowd each other. The assumption stands in for a real layer's defects and for reactions on top of it, so the groups' amounts can add up to more than a real face holds. One further run has a single group. Where a layer was calculated in two cells, and its lone fragment binds more strongly in the wider one than in the narrower, that gain is left out, as is any smaller repulsion."}, "checks_against_measurements": ["This model missed our pass mark against published processes (70% of each outcome right, and temperatures within 50 K, better than guessing their median and 75% in order). So did an earlier version, whose cases guided its changes. It ran at its own doses, on flat faces, and is fitted to no case, but wasn't built blind to any. Growth counted, self-limited or not, at any temperature that the paper tried, unless one foreign solid stayed favoured. The figures are rev-vdW-DF2's. Its new cases are too few for a pass. Of 6 processes that grew the metal, it grew it in 3, but all of those are just old cases with one more dose. In 6 that grew an oxide or a nitride, it grew no metal, but nothing else either. For 7 precursors, its temperatures of decomposition were a mean 219 K from the published ones (42% of the absolute temperature; +162 K with its sign), or 120 K (23%; +40 K) if their carbon can become graphite, against 85 K for guessing their median. Many of the published ones are only upper bounds, and one is disputed. On the old cases, which are no test of the changes, it grew the metal in 19 of the 24 that did (RPBE in 4, and rev-vdW-DF2 in 2 if every adsorbate crowds every other), and wrongly in 3 of the 11 that didn't. It was off by 78 K (16%; +58 K) in 18 lowest reported temperatures of growth, against 47 K for guessing, and by 267 K (50%; +255 K) in 8 of decomposition, or 126 K (24%; +37 K) with graphite, against 86 K. Temperatures outside 50 to 650 °C count as those ends, and without graphite 9 of the 15 precursors didn't decompose below 650 °C. Most of the processes that grew the metal burn the ligands of Ru, Rh or Ir, and none confirms the model's growth from a chloride, or of a silicide or an aluminide.", "The model also missed our pass mark on published processes for Co, Cu, Ni, Pt, W and four nitrides, with no silicide or aluminide among them. They were listed beforehand, but the model was then changed after runs on closely related cycles, and a few weren't calculated. In rev-vdW-DF2 it grew the metal in 13 of 15 that did (7 if every adsorbate crowds every other, and 4 in RPBE), though two of those were only a Cu precursor's own decomposition. The count stayed at 13 until more of nitrogen's steps were added, which made it 14, but that came after these results had been seen, so the gain is no test. It grew the metal in just 2 of 12 more that had been set aside as poorer tests. It grew a conducting nitride in 2 of 10 that did, and only from 450 °C. Of 28 that gave an oxide, another nitride or nothing, it wrongly grew the conductor in 11 (4 with that crowding), and nothing in 14. With O₂ or O₃ as the only co-reactant, all 12 processes of Co, Cu, Ni and W really gave oxides, but it gave the metal in 7. It was off by a mean 122 K (23% of the absolute temperature; +89 K with its sign) in 11 lowest reported temperatures of growth, most of all on the nitrides, against 79 K for guessing their median. In 11 temperatures of decomposition, many only bounds and none on Cu or Ni, it was off by 264 K (51%; +264 K), or 135 K (26%; +84 K) with graphite, against 66 K. Those figures count as 650 °C the 2 that didn't grow below that, and the 7 that didn't decompose (1 with graphite).", "Against the tabulated enthalpies of 26 whole reactions of 12 precursors (halides, carbonyls and RuO₄), for each molecule of precursor, the mean absolute error was 1.57 eV (47% of the mean size) in rev-vdW-DF2, 1.59 (47%) in r²SCAN+rVV10, 1.94 (57%) in optB88-vdW and 1.76 (52%) in RPBE. Every one was too far uphill in every method, so the methods' spread doesn't show this error. VASP repeated three of them in all but RPBE, and was a further 0.05 to 0.36 eV uphill (2% to 13% of the error). In rev-vdW-DF2, 93 differences between them of over 0.3 eV (5.1 on average) were 15% off, and 95% had the right sign. So rev-vdW-DF2 missed our pass mark (0.5 eV and 15%). For 3 that burn two precursors' ligands, the mean absolute error was 5.53 eV (8.9% of the mean size) in rev-vdW-DF2, 4.46 (7.1%) in r²SCAN+rVV10, 5.67 (9.1%) in optB88-vdW and 4.88 (7.8%) in RPBE. So rev-vdW-DF2 missed our pass mark (the same).", "Against 15 barriers of small molecules on Ru, Rh, Ir and NiAl, derived from measurements (three are those of functionals that match molecular beams, one of them RPBE), the mean absolute error was 0.41 eV (46% of the mean size) in rev-vdW-DF2, 0.50 (55%) in r²SCAN+rVV10, 0.35 (39%) in optB88-vdW and 0.16 (18%) in RPBE. On average rev-vdW-DF2 put the 7 from the gas 0.56 eV (77%) too low, the 5 splittings on the surface 0.29 eV (31%) too low and the 3 recombinations 0.28 eV (22%) too high. In rev-vdW-DF2, 29 differences between them of over 0.2 eV (0.87 on average) were 58% off, and 86% had the right sign. So rev-vdW-DF2 missed our pass mark (0.2 eV and 25%, with differences under 50% off and 85% right in sign). RPBE met it. Trends between faces are barely tested. No measured case had a halogen, a precursor or a large ligand, or was on Mo or a silicide.", "Against 9 binding energies of H, O and small molecules on Ru, Rh and Ir, derived from measurements, the mean absolute error was 0.33 eV (29% of the mean size) in rev-vdW-DF2, 0.49 (43%) in r²SCAN+rVV10, 0.33 (29%) in optB88-vdW and 0.29 (25%) in RPBE. In rev-vdW-DF2, all of them were too strong. RPBE's error is mostly that of NH₃ and two alkanes, which it binds too weakly or not at all. In rev-vdW-DF2, 7 differences between them of over 0.2 eV (0.61 on average) were 25% off, and 100% had the right sign. So rev-vdW-DF2 missed our pass mark (0.2 eV and 25%, with differences under 50% off and 85% right in sign). Trends between faces are barely tested. No measured case had a halogen, a precursor or a large ligand, or was on Mo or a compound."], "this_network": {"fragments": 147, "steps": {"with a saddle": 269, "with no saddle on their lowest proposed path": 1, "with an estimated top": 1}, "layers": 17}, "how_steps_are_given": "Each functional's list is the reaction energy and the barrier (electronic, in eV), and log10 of the rate constant per second at 200, 300 and 400 °C. All are for the bare face, and count from reactants that lie apart, so crowding changes them. A rate is the constant times each reactant's coverage, and a landing's is for one site at its dose's pressure. The bonds and the prefactor are rev-vdW-DF2's, and the prefactor goes with the electronic barrier at 300 °C. The lists of fastest steps rank only scissions, chosen transfers and desorption, and not additions or most other reverse steps, which may be faster.", "cycle": {"simulation": "rev-vdW-DF2's at 175 °C", "outcome": "unlimited growth", "its last cycle's balance for each Cu atom, to two figures, without traces but with side reactions, which an endless supply of gas can make huge": "0.5 [Cu(iPr-amd)]2(g) + 1.5 H2(g) + 0.93 O2(g) → Cu(s) + 0.22 HiPr-amd(g) + 0.77 CH3CH(CH3)NC(CH3)NC(CH3)CH3(g) + 1.8 H2O(g)", "route": "One closed route along that cycle's net flows, for one unit of Cu. Others run beside it, so its net reaction needn't be the balance. On balance this route takes up no O2 and H2.", "net": {"reaction": "1/2 [Cu(iPr-amd)]2(g) → Cu(s) + 1/2 HiPr-amd(g) + 1/2 CH3CH(CH3)NC(CH3)NC(CH3)CH3(g)", "electronic energy, and free energy at 200, 300 and 400 °C with each gas at 1 bar, in eV": {"rev-vdW-DF2": [-0.09, -0.66, -0.77, -0.88], "r²SCAN+rVV10": [-0.15, -0.72, -0.83, -0.95], "optB88-vdW": [-0.02, -0.59, -0.7, -0.81], "RPBE": [-0.32, -0.89, -1.0, -1.11]}, "agreement": "The functionals agree on the sign at 300 °C, where they differ by up to 0.30 eV, or 36% of its mean size.", "by_other_methods": {"about": "Enthalpy at 298 K, partly from measurement. The gases and the solid's free atoms are in each method, in Gaussians, with rev-vdW-DF2's vibrations. The atoms condense by their elements' measured enthalpies of sublimation (CRC Handbook, 2000), and a compound forms from its elements in rev-vdW-DF2. It has no spin–orbit coupling, whose lowering of a heavy atom would put deposition further downhill. No rate or simulation uses it. Against the tabulated enthalpies of 12 reductions of gaseous halides and oxides by H₂, the mean absolute error was 0.46 eV (20% of the mean size) in ωB97M-V, 0.55 (23%) in ωB97M(2) and 0.35 (15%) in CCSD(T). So ωB97M-V missed our pass mark (0.5 eV and 15%). On the 26 reactions by which the slabs' methods were checked, the mean absolute error was 0.72 eV (21% of the mean size) in ωB97M-V, 0.85 (25%) in ωB97M(2) and 0.32 (9.4%) in CCSD(T). On the 3 that burn ligands, the mean absolute error was 1.68 eV (2.7% of the mean size) in ωB97M-V, 1.68 (2.7%) in ωB97M(2) and 0.32 (2.1%) in CCSD(T) (on the 1 that gave a value). No scored case had Rh or Ir.", "enthalpy_at_25_°C_eV": {"ωB97M-V": -0.06, "ωB97M(2)": 0.32}}}, "doses": [{"dose": "[Cu(iPr-amd)]2", "sum": "1/2 [Cu(iPr-amd)]2(g) → Cu(s) + 1/2 HiPr-amd(g) + 1/2 CH3CH(CH3)NC(CH3)NC(CH3)CH3(g)", "steps": [{"step": "[Cu(iPr-amd)]2(g) → 2 Cu(iPr-amd)*", "times": "1/2", "rev-vdW-DF2": [-1.48, 0.0, 3.6, 3.6, 3.5], "r²SCAN+rVV10": [-2.2, 0.0, 3.6, 3.6, 3.5], "optB88-vdW": [-1.76, 0.0, 3.6, 3.6, 3.5], "RPBE": [1.19, 1.19, -14.8, -12.5, -10.8]}, {"step": "Cu(iPr-amd)* → Cu* + iPr-amd*", "rev-vdW-DF2": [0.18, 0.39, 8.2, 8.9, 9.4], "r²SCAN+rVV10": [0.2, 0.37, 8.4, 9.0, 9.5], "optB88-vdW": [0.2, 0.4, 8.0, 8.8, 9.3], "RPBE": [0.36, 0.73, 4.5, 5.8, 6.8], "bonds_at_the_saddle": "Cu–N 3.59 Å", "log10_prefactor": 12.3}, {"step": "iPr-amd* → CH3CH(CH3)NC(CH3)NC(CH3)CH3* + H*", "times": "1/2", "rev-vdW-DF2": [0.65, 1.07, 3.3, 5.0, 6.3], "r²SCAN+rVV10": [0.49, 1.08, 3.2, 5.0, 6.2], "optB88-vdW": [0.74, 1.12, 2.8, 4.6, 5.9], "RPBE": [0.98, 1.2, 2.0, 3.9, 5.3], "bonds_at_the_saddle": "C–H 1.86 Å", "log10_prefactor": 14.5}, {"step": "iPr-amd* + H* → HiPr-amd*", "times": "1/2", "rev-vdW-DF2": [-0.19, 0.75, 5.6, 7.0, 8.0], "r²SCAN+rVV10": [0.04, 0.89, 4.2, 5.8, 7.0], "optB88-vdW": [-0.23, 0.8, 5.2, 6.6, 7.7], "RPBE": [-0.55, 0.78, 5.4, 6.8, 7.8], "bonds_at_the_saddle": "N–H 1.54 Å", "log10_prefactor": 13.6}, {"step": "HiPr-amd* → HiPr-amd(g)", "times": "1/2", "rev-vdW-DF2": [1.07, 1.07, 7.7, 9.5, 10.8], "r²SCAN+rVV10": [1.36, 1.36, 4.6, 6.9, 8.6], "optB88-vdW": [1.24, 1.24, 5.8, 8.0, 9.5], "RPBE": [-0.47, 0.0, 13.0, 13.1, 13.1], "log10_prefactor": 18.9}, {"step": "CH3CH(CH3)NC(CH3)NC(CH3)CH3* → CH3CH(CH3)NC(CH3)NC(CH3)CH3(g)", "times": "1/2", "rev-vdW-DF2": [1.03, 1.03, 9.4, 11.2, 12.4], "r²SCAN+rVV10": [1.54, 1.54, 3.9, 6.7, 8.6], "optB88-vdW": [1.11, 1.11, 8.5, 10.5, 11.8], "RPBE": [-1.11, 0.0, 13.0, 13.1, 13.1], "log10_prefactor": 20.2}, {"step": "Cu* → Cu(s)", "reaction_energy_eV": {"rev-vdW-DF2": -0.81, "r²SCAN+rVV10": -0.97, "optB88-vdW": -0.76, "RPBE": -0.7}}]}]}, "competing_reactions": {"fastest_steps_of_each_reactant_and_ligand": {"Cu(iPr-amd)*": [{"step": "Cu(iPr-amd)* → Cu* + iPr-amd*", "values": "as above"}, {"step": "Cu(iPr-amd)* + O* → Cu(CH3CH(CH3)NC(CH3)NC(CH3)CH3)* + OH*", "rev-vdW-DF2": [-0.63, 0.7, 7.6, 8.7, 9.5], "r²SCAN+rVV10": [-0.54, 0.88, 5.7, 7.1, 8.1], "optB88-vdW": [-0.59, 0.74, 7.2, 8.3, 9.1], "RPBE": [-1.11, 0.41, 10.7, 11.2, 11.6], "bonds_at_the_saddle": "C–H 1.28 Å, H–O 1.32 Å", "log10_prefactor": 14.8}, {"step": "Cu(iPr-amd)* → Cu(CH3CH(CH3)NC(CH3)NC(CH3)CH3)* + H*", "rev-vdW-DF2": [-0.06, 0.79, 6.9, 8.1, 8.9], "r²SCAN+rVV10": [-0.04, 0.82, 6.5, 7.8, 8.6], "optB88-vdW": [-0.01, 0.83, 6.4, 7.6, 8.5], "RPBE": [-0.53, 0.73, 7.5, 8.6, 9.3], "bonds_at_the_saddle": "C–H 1.62 Å", "log10_prefactor": 15.0}, {"step": "Cu(iPr-amd)* → Cu(iPr-amd)(g)", "rev-vdW-DF2": [2.94, 2.94, -11.4, -6.1, -2.4], "r²SCAN+rVV10": [3.56, 3.56, -18.1, -11.6, -7.1], "optB88-vdW": [3.12, 3.12, -13.3, -7.7, -3.8], "RPBE": [1.17, 1.17, 7.4, 9.4, 10.8], "log10_prefactor": 19.7}], "O2*": [{"step": "O2* → 2 O*", "rev-vdW-DF2": [-2.51, 0.09, 12.3, 12.4, 12.5], "r²SCAN+rVV10": [-2.81, 0.12, 12.0, 12.2, 12.4], "optB88-vdW": [-2.51, 0.08, 12.4, 12.6, 12.6], "RPBE": [-2.35, 0.13, 11.9, 12.1, 12.3], "bonds_at_the_saddle": "O–O 1.74 Å", "log10_prefactor": 13.3}, {"step": "O2* → O2(g)", "rev-vdW-DF2": [0.99, 0.99, 6.3, 8.0, 9.2], "r²SCAN+rVV10": [1.16, 1.16, 4.5, 6.6, 8.0], "optB88-vdW": [1.06, 1.06, 5.6, 7.4, 8.7], "RPBE": [0.18, 0.18, 13.0, 13.1, 13.1], "log10_prefactor": 16.8}], "H2*": [{"step": "H2* → H2(g)", "rev-vdW-DF2": [0.04, 0.04, 11.2, 11.1, 11.0], "r²SCAN+rVV10": [0.05, 0.05, 11.1, 11.1, 11.0], "optB88-vdW": [0.05, 0.05, 11.1, 11.0, 11.0], "RPBE": [-0.02, 0.0, 11.9, 11.6, 11.5], "log10_prefactor": 11.4}, {"step": "H2* → 2 H*", "rev-vdW-DF2": [-0.37, 0.55, 4.8, 5.6, 6.2], "r²SCAN+rVV10": [-0.67, 0.33, 7.1, 7.5, 7.7], "optB88-vdW": [-0.27, 0.67, 3.5, 4.6, 5.3], "RPBE": [-0.19, 0.75, 2.7, 3.9, 4.7], "bonds_at_the_saddle": "H–H 1.00 Å", "log10_prefactor": 10.4}], "iPr-amd*": [{"step": "iPr-amd* + O* → CH3CH(CH3)NC(CH3)NC(CH3)CH3* + OH*", "rev-vdW-DF2": [0.08, 0.88, 4.9, 6.3, 7.3], "r²SCAN+rVV10": [-0.01, 1.01, 3.6, 5.2, 6.4], "optB88-vdW": [0.16, 0.92, 4.5, 6.0, 7.0], "RPBE": [0.41, 0.94, 4.4, 5.8, 6.9], "bonds_at_the_saddle": "C–H 1.42 Å, H–O 1.13 Å", "log10_prefactor": 14.1}, {"step": "iPr-amd* → CH3CH(CH3)NC(CH3)NC(CH3)CH3* + H*", "values": "as above"}]}, "the_precursor_alone": {"about": "One dose and purge of the precursor on the clean face at 400 °C, in rev-vdW-DF2's simulation.", "gases_given_off_less_taken_up_per_nm2": {"CH3CH(CH3)NC(CH3)NC(CH3)CH3(g)": 18000, "[Cu(iPr-amd)]2(g)": -10000, "H2(g)": 7600, "HiPr-amd(g)": 2800, "CH3CN(g)": 0.072, "CH3CCH(g)": 0.026, "CH4(g)": 0.018}, "left_on_each_nm2": {}, "one_of_its_routes": "[Cu(iPr-amd)]2(g) → 2 Cu(s) + 2 CH3CH(CH3)NC(CH3)NC(CH3)CH3(g) + H2(g)", "steps": [{"step": "[Cu(iPr-amd)]2(g) → 2 Cu(iPr-amd)*", "values": "as above"}, {"step": "Cu(iPr-amd)* → Cu* + iPr-amd*", "times": "2", "values": "as above"}, {"step": "iPr-amd* → CH3CH(CH3)NC(CH3)NC(CH3)CH3* + H*", "times": "2", "values": "as above"}, {"step": "CH3CH(CH3)NC(CH3)NC(CH3)CH3* → CH3CH(CH3)NC(CH3)NC(CH3)CH3(g)", "times": "2", "values": "as above"}, {"step": "2 H* → H2*", "rev-vdW-DF2": [0.37, 0.91, 4.5, 6.2, 7.4], "r²SCAN+rVV10": [0.67, 1.01, 3.6, 5.4, 6.7], "optB88-vdW": [0.27, 0.94, 4.3, 6.0, 7.2], "RPBE": [0.19, 0.94, 4.3, 6.0, 7.2], "bonds_at_the_saddle": "H–H 1.00 Å", "log10_prefactor": 14.2}, {"step": "H2* → H2(g)", "values": "as above"}, {"step": "Cu* → Cu(s)", "times": "2", "values": "as above"}]}, "by_thermodynamics": {"about": "Each reactant's most favourable overall reaction by itself or with the film, whatever its rate, among the calculated solids and this network's gases, by rev-vdW-DF2's free energy at 300 °C.", "[Cu(iPr-amd)]2": {"reaction": "[Cu(iPr-amd)]2(g) → 2 Cu(s) + 15/2 C(s) + 2 N2(g) + 17/2 CH4(g)", "electronic energy, and free energy at 200, 300 and 400 °C with each gas at 1 bar, in eV": {"rev-vdW-DF2": [-4.0, -11.11, -12.42, -13.7], "r²SCAN+rVV10": [-4.18, -11.29, -12.59, -13.87], "optB88-vdW": [-4.13, -11.24, -12.54, -13.82], "RPBE": [-5.37, -12.48, -13.78, -15.06]}, "agreement": "The functionals agree on the sign at 300 °C, where they differ by up to 1.36 eV, or 11% of its mean size."}, "O2": {"reaction": "4 Cu(s) + O2(g) → 2 Cu2O(s)", "electronic energy, and free energy at 200, 300 and 400 °C with each gas at 1 bar, in eV": {"rev-vdW-DF2": [-2.82, -2.08, -1.93, -1.79], "r²SCAN+rVV10": [-2.95, -2.21, -2.06, -1.92], "optB88-vdW": [-3.21, -2.47, -2.33, -2.18], "RPBE": [-1.99, -1.24, -1.1, -0.95]}, "agreement": "The functionals agree on the sign at 300 °C, where they differ by up to 1.23 eV, or 66% of its mean size."}, "H2": "none"}, "decomposition_in_the_gas": {"method": "Single points in Gaussian bases in our DFT code, on PBE0-D3(BJ) structures, for the single steps that a search with the learned potential OrbMol-v2 found likeliest. Saddles have transition-state theory's rates, and bonds that break without one a ceiling, from rejoining at every collision. The rates are for 10 Pa of the vapour in 100 Pa of N2, and are forward ones alone, so less is lost where the products rejoin. Surfaces, chains and routes of several steps aren't counted, and can be far faster. Against 5 measured rates of silanes' and aluminium alkyls' eliminations at high pressure, the rates were off by a mean factor of 18.1 in ωB97M-V, 19.8 in PBE0-D3(BJ) and 86.0 in r²SCAN-D4. As free-energy barriers, in ωB97M-V, 8 differences between them of over 0.2 eV (0.68 on average) were 29% off, and 100% had the right sign. So ωB97M-V missed our pass mark (tenfold, with differences under 50% off and 85% right in sign). No transition metal's rate was checked, nor the slowing at low pressure. These rates aren't in the simulation.", "[Cu(iPr-amd)]2": {"fastest_at_400_°C": "Cu(iPr-amd) → CuH + CH3CH(CH3)NC(CH3)NC(CH3)CH3", "doubts": ["These are the rates of the route through single Cu(iPr-amd) alone, and neither the vapour's rate nor a ceiling on it: at 300 °C it's mostly oligomers, which may decompose far faster by themselves."], "log10 of the calculated channels' forward rate per second at 200, 300 and 400 °C": {"ωB97M-V": [-9.6, -4.2, -0.9], "PBE0-D3(BJ)": [-11.1, -5.0, -1.5], "r²SCAN-D4": [-12.3, -6.6, -3.1], "ωB97M(2)": [-13.4, -6.9, -2.8]}, "notes_on_the_results": {"doubts": ["The splitting of Cu2(iPr-amd)2 isn't counted as decomposition. In ωB97M-V, under 0.1% of the formula units in 10 Pa are single Cu(iPr-amd) at 100 °C, and under 0.1% at 400 °C. The total lacks their reactions with each other, and the oligomers' own channels."]}}, "O2": {"fastest_at_400_°C": "O2 → 2 O", "log10 of a ceiling on the calculated channels' forward rate per second at 200, 300 and 400 °C": {"ωB97M-V": [-48.3, -38.7, -32.0], "PBE0-D3(BJ)": [-49.1, -39.4, -32.5], "r²SCAN-D4": [-51.4, -41.2, -34.1], "ωB97M(2)": [-47.9, -38.4, -31.7], "CCSD(T)": [-45.8, -36.6, -30.2]}}, "H2": {"fastest_at_400_°C": "H2 → 2 H", "log10 of a ceiling on the calculated channels' forward rate per second at 200, 300 and 400 °C": {"ωB97M-V": [-39.8, -31.6, -25.8], "PBE0-D3(BJ)": [-38.0, -30.1, -24.5], "r²SCAN-D4": [-39.4, -31.3, -25.6], "ωB97M(2)": [-39.8, -31.6, -25.8], "CCSD(T)": [-40.2, -31.9, -26.1]}}}}, "simulated_growth": {"about": "Simulated every 25 °C. Growth is the metal's atoms a nm² in the last cycle, and counts from 0.15. It's unlimited, as in chemical vapour deposition, if it's over 30 or if a dose of the precursor by itself still deposits over a quarter as much after 200 to 1,900 s of it, on the shared steps, which lack any traps or routes that this cycle's add. That deposit may then still be changing, by tenfold or more. What one reactant deposits otherwise is named at about that share, and etching is a net loss of the metal. Such rates assume an endless supply of gas. Self-limited growth needn't be saturated, since the cycle may clear the residues that stop a reactant by itself. A window is where growth is self-limited, the metal's share of the deposit is within 9 at.% of the film's, the precursor doesn't go on depositing with its residues, and no foreign solid is named. One is named only if it's favoured at the end of every dose (in unlimited growth, of the precursor's), among the elements and the incomplete set of compounds, nearly all binary, that were calculated. The face also has to hold over one atom a nm² of each of its foreign elements, even if only in whole ligands, so a solid may be favoured within a window too. Of several, the one that gains most for each of its atoms is named, though another may be more stable. All four functionals put every checked deposition from a halide, a carbonyl or RuO4 too far uphill, by about half of its enthalpy's mean size, so a lack of growth, or etching, may be false even where they agree.", "doubt": "As the precursor lands, a ligand already lets go of much of its hold on the metal, so its binding includes that, and its first barriers aren't those of the whole molecule. Whether a search finds such a form is partly chance, and can make similar precursors' binding differ by over 2 eV. The precursor's carbon has no sink in the model's main runs, so any that stays shuts the face, and limits the growth by assumption. A lack of deposition by the precursor alone, or a window's upper end, is therefore no sign that it's stable. In the other limit, if its carbon can also become graphite with no barrier, which may be too easy, the precursor alone first goes on depositing at 50 °C in rev-vdW-DF2. Only bare C atoms and chains become graphite, so any other fragments can jam the face, and delay that by over 100 K. Near or below the simulated amounts of N* and O*, DFT's layers rebuild the face or react, so their saturation is unsure, and a real face may go on reacting.", "rev-vdW-DF2": {"outcomes": {"50 °C": "no growth of Cu, with solid CuO favoured", "75 to 100 °C": "no growth of Cu, with solid C favoured", "125 °C": "no growth of Cu, with solid Cu2O favoured", "150 °C": "no growth of Cu, with solid Cu3N (which is unstable to its elements at 300 °C, and so stands for an impure film) favoured", "175 to 300 °C": "unlimited growth", "325 to 650 °C": "unlimited growth, with solid C favoured"}, "°C": [100, 150, 200, 250, 300, 350, 400], "Cu in a cycle": [0, 0.043, 32, 1200, 4300, 12000, 21000], "Cu from the precursor alone, with no sink for its carbon": [5.0, 32, 250, 1200, 4300, 12000, 21000], "Cu from the precursor alone, if its residues can form solids, and its carbon graphite, with no barrier": [5.0, 32, 250, 1200, 4300, 12000, 21000], "earlier_cycles_that_did_grow_where_the_last_doesn't,_if_ten_or_more": {"125 °C": 13, "150 °C": 18}, "C left in broken ligands by its first dose": [4.0, 13, 1.1, 0.5, 0.12, 0.018, 0.015], "at_150_°C_where_the_cycles_give_no_growth": {"left_on_each_nm2": {"N*": 5.7, "O*": 3.4}, "most_limiting_step": "H* + N* → NH*, in the dose and purge of H2. Its barrier on the bare face is 0.86 eV. Made ten times faster both ways, it raises the growth a few cycles later from 0.043 to 0.31, the most of 52 tried that pile up no residue. Over the last 20 of 200 more cycles the mean growth is 0.39 with that haste, and 0.043 without."}}, "r²SCAN+rVV10": {"outcomes": {"50 to 75 °C": "no growth of Cu, with solid C favoured", "100 °C": "no growth of Cu, with solid CuO favoured", "125 °C": "no growth of Cu", "150 to 275 °C": "unlimited growth", "300 to 650 °C": "unlimited growth, with solid C favoured"}, "°C": [100, 150, 200, 250, 300, 350, 400], "Cu in a cycle": [0, 0.46, 290, 13000, 110000, 210000, 200000], "Cu from the precursor alone, with no sink for its carbon": [5.7, 550, 5900, 31000, 110000, 210000, 200000], "Cu from the precursor alone, if its residues can form solids, and its carbon graphite, with no barrier": [5.7, 550, 5900, 31000, 110000, 210000, 200000], "still_changing_in_the_last_cycle": "50 °C", "earlier_cycles_that_did_grow_where_the_last_doesn't,_if_ten_or_more": {"50 °C": 31, "100 °C": 17, "125 °C": 14}, "C left in broken ligands by its first dose": [11, 10, 10, 10, 4.0, 2.3, 2.2], "at_125_°C_where_the_cycles_give_no_growth": {"left_on_each_nm2": {"N*": 4.6, "O*": 4.3}, "most_limiting_step": "None was confirmed. Making [Cu(iPr-amd)]2(g) → 2 Cu(iPr-amd)* ten times faster both ways raises the growth a few cycles later from 0.041 to 0.15, the most of 15 tried that pile up no residue, but that gain fades. Over the last 20 of 200 more cycles the mean growth is 0.043 with that haste, and 0.039 without. No other step was followed so long."}}, "optB88-vdW": {"outcomes": {"50 °C": "no growth of Cu, with solid CuO favoured", "75 °C": "no growth of Cu, with solid C favoured", "100 to 150 °C": "no growth of Cu, with solid CuO favoured", "175 °C": "no growth of Cu, with solid Cu2O favoured", "200 to 225 °C": "unlimited growth, with solid Cu3N (which is unstable to its elements at 300 °C, and so stands for an impure film) favoured", "250 to 350 °C": "unlimited growth", "375 to 650 °C": "unlimited growth, with solid C favoured"}, "°C": [100, 150, 200, 250, 300, 350, 400], "Cu in a cycle": [0, 0, 0.21, 2000, 8400, 24000, 55000], "Cu from the precursor alone, with no sink for its carbon": [11, 61, 430, 2200, 8400, 24000, 55000], "Cu from the precursor alone, if its residues can form solids, and its carbon graphite, with no barrier": [11, 61, 430, 2200, 8400, 24000, 55000], "C left in broken ligands by its first dose": [2.7, 9.6, 1.2, 0.52, 0.43, 0.065, 0.022], "at_175_°C_where_the_cycles_give_no_growth": {"left_on_each_nm2": {"O*": 7.7, "N*": 6.1, "CuO(iPr-amd)*": 0.12}, "most_limiting_step": "N* + O* → NO*, in the dose and purge of O2. Its barrier on the bare face is 1.71 eV. Made ten times faster both ways, it raises the growth a few cycles later from 0.017 to 0.075, the most of 51 tried that pile up no residue. Over the last 20 of 200 more cycles the mean growth is 0.068 with that haste, and 0.017 without."}}, "RPBE": {"outcomes": {"50 to 200 °C": "no growth of Cu, with solid Cu2O favoured", "225 to 275 °C": "no growth of Cu", "300 to 375 °C": "no growth of Cu, with solid C favoured", "400 to 650 °C": "no growth of Cu"}, "°C": [100, 150, 200, 250, 300, 350, 400], "Cu in a cycle": [0, 0, 0, 0, 0, 0, 0], "Cu from the precursor alone, with no sink for its carbon": [0, 0, 0, 0, 0, 0, 0], "Cu from the precursor alone, if its residues can form solids, and its carbon graphite, with no barrier": [0, 0, 0, 0, 0, 0, 0], "C left in broken ligands by its first dose": [0, 0, 0, 0, 0.013, 0.092, 0.44], "at_400_°C_where_the_cycles_give_no_growth": {"left_on_each_nm2": {"Cu(CH3CH(CH3)NC(CH3)NC(CH3)CH3)*": 0.11}, "most_limiting_step": "Cu(iPr-amd)* → Cu* + iPr-amd*, in the dose and purge of [Cu(iPr-amd)]2. Its barrier on the bare face is 0.73 eV. Made ten times faster both ways, it raises the growth a few cycles later from 8.7e-05 to 0.00044, the most of 13 tried that pile up no residue. Over the last 20 of 200 more cycles the mean growth is 0.00044 with that haste, and 8.7e-05 without. It makes a bare adatom, which real growth may not need."}}, "rev-vdW-DF2, if every adsorbate crowds every other": {"50 to 350 °C": "no growth of Cu, with solid CuO favoured", "375 to 650 °C": "unlimited growth, with solid C favoured"}}, "one_simulated_cycle": {"about": "Cycle 100 of rev-vdW-DF2's simulation at 175 °C, on each nm². Only the largest amounts are given.", "doses": [{"dose": "[Cu(iPr-amd)]2", "gases_given_off_less_taken_up": {"CH3CH(CH3)NC(CH3)NC(CH3)CH3(g)": 3.7, "[Cu(iPr-amd)]2(g)": -2.5, "HiPr-amd(g)": 1.1, "H2(g)": 0.74, "H2O(g)": 0.59, "NH3(g)": 0.037, "CH3C(CH3)O(g)": 0.023}, "left_after_its_purge": {"N*": 4.9, "Cu(CH3CH(CH3)NC(CH3)NC(CH3)CH3)*": 0.1}}, {"dose": "O2", "gases_given_off_less_taken_up": {"O2(g)": -4.6, "H2O(g)": 0.09, "CO2(g)": 0.084, "HCHO(g)": 0.058, "CH3CH(CH3)NC(CH3)NC(CH3)CH3(g)": 0.016, "CH3C(CH3)O(g)": 0.015}, "left_after_its_purge": {"O*": 8.8, "N*": 5.0, "Cu(CH3CH(CH3)NC(CH3)NC(CH3)CH3)*": 0.066}}, {"dose": "H2", "gases_given_off_less_taken_up": {"H2(g)": -8.1, "H2O(g)": 8.1, "CH3CH(CH3)NC(CH3)NC(CH3)CH3(g)": 0.043, "NH3(g)": 0.038, "CH3CN(g)": 0.017, "CH3C(CH3)O(g)": 0.017, "CO(g)": 0.016}, "left_after_its_purge": {"N*": 5.0, "O*": 0.62, "NH*": 0.059}}]}, "simulated_window_up_to_400_°C": {"rev-vdW-DF2": "none", "r²SCAN+rVV10": "none", "optB88-vdW": "none", "RPBE": "none", "agreement": "No functional has one.", "rev-vdW-DF2, if every adsorbate crowds every other": "none", "solids_within_a_cycle": "At 175 °C rev-vdW-DF2 favours solid CuO after O2, by 0.29 eV an atom. The model keeps such atoms on top, for another dose to remove, so a real film may be less pure, or that solid."}}